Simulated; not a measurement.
{"formula": "RuIrS4", "space_group": "P2_1/c", "property": "Mössbauer parameters", "of": {"nucleus": "193Ir"}, "method": {"name": "r²SCAN", "program": "dft", "known_error": "These runs use the DFT code's usual PAW data, as the ground state did."}, "notes": ["The hyperfine field rests on the calculated magnetic order, leaves out its orbital and dipolar parts, which can be as large, and isn't given as a value. It has hardly been tested at this nucleus, and may be several times off.", "Spin–orbit coupling is left out, which can move the gradients at and beside Ir. In our tests it moved some heavy elements' by next to nothing, and Bi's in Bi₂Se₃ by over half.", "The gradients are those of the magnetic state, whose order, uneven filling of the orbitals or slight distortion can give a site a gradient or an asymmetry that the structure's symmetry forbids."], "caution": "The crystal's structure or ground state is in some doubt; see the notes after the results.", "structure": {"cell": {"a": 5.667, "b": 5.665, "c": 5.673, "beta": 90.51}, "sites": [["Ru", "2a", 0, 0, 0], ["Ir", "2d", 0.5, 0, 0.5], ["S", "4e", 0.1177, 0.1204, 0.6203], ["S", "4e", 0.3706, 0.6266, 0.6274]], "relaxed_in": "r²SCAN", "starting_structure": "a calculated one from the Alexandria database"}, "values": {"sites": {"Ir": {"isomer_shift_mm_per_s": -0.61, "quadrupole_splitting_mm_per_s": 0.89, "Vzz_1e21_V_per_m2": 5.54, "asymmetry": 0.54, "Vzz_axis": "towards a neighbouring S", "contact_hyperfine_field_T": null}}}, "ground_state": {"method": "r²SCAN", "program": "dft", "energy_above_hull_meV_per_atom": 71, "magnetic_order": "ferromagnetic", "kind_of_order_is_decided_in_this_method": false}, "notes_on_the_results": {"notes": ["The parameters are for atoms at rest. Velocities are for the γ ray of 73 keV. The splitting has the sign of eQVzz, for the ground level's tabulated quadrupole moment Q of +751 mb (Stone, IAEA, INDC(NDS)-0833, 2021).", "At Ir the calculation gives a contact hyperfine field of −4.7 T, counted as positive along the crystal's net spin moment.", "By Löwdin's projections in the DFT code, Ir's d orbitals hold 7.83 electrons, and dxy + dx²−y² − (dxz + dyz)/2 − dz² is +0.03, with z along the axis of Vzz. These counts move charge from anions to cations, so they compare only between sites with like neighbours, and to about 0.03 electron. A positive imbalance makes Vzz more positive, but uneven p orbitals, which aren't counted, often outweigh it.", "The isomer shift is against Ir metal, from the density at the nucleus by a straight line that is fitted to the measured shifts of 7 sites. So few sites make the known error itself unsure, and five of them are complex ions, which we calculated in salts of our own choice.", "The remaining notes are on the crystal's structure and ground state.", "The magnetic order is undecided, since no order with opposed spins was tried. DFT often gives a metal weak moments that the real one lacks, so this one's may not be real."]}, "run_times": {"this_property": ["r²SCAN single point with electric field gradients (12 atoms, 1,008 k-points, spin-polarised): 1.9 min on 16 vCPUs (Intel Xeon).", "r²SCAN single point with electric field gradients on a coarser k-mesh as a check (12 atoms, 490 k-points, spin-polarised): 51 s on 16 vCPUs (Intel Xeon).", "r²SCAN single point (12 atoms, 490 k-points, spin-polarised): 63 s on 16 vCPUs (AMD EPYC).", "Together these used 60 vCPU-minutes."]}}